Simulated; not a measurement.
{"formula": "MnCu5Al2", "space_group": "P4/mmm", "property": "magnetocrystalline anisotropy and orbital moments", "method": {"name": "r²SCAN with spin–orbit coupling, in the projected form, by second variation, summed by tetrahedra", "program": "dft", "known_error": "On 20 ferromagnetic metals in our tests, given their measured structures and orders, it had the measured easy direction for 16 and the anisotropy constant within a factor of two for 10, but another order can reverse its sign. r²SCAN has no unique form for spins that can tilt. On 60 random magnets with small cells, in the DFT code but with smearing, older PAW data and coarser k-meshes, the spin–orbit part in its multicollinear form, which we trust less, differed from the projected form's by a median of 21%, and had the other sign for 6. In the projected form, second variation came within 10% of self-consistent runs for 56 of the 58 of those that had both."}, "notes": ["The anisotropy is for 0 K, and includes the dipolar energy. We haven't tested the orbital moments against measurements.", "An element's sites are numbered as they come in the structure.", "The remaining notes are on the crystal's structure and ground state.", "r²SCAN can give a metal moments that are too large, or that the real one lacks, and can choose the wrong order."], "caution": "The crystal's structure or ground state is in some doubt; see the notes after the results.", "structure": {"cell": {"a": 4.161, "c": 5.784}, "sites": [["Mn", "1a", 0, 0, 0], ["Cu", "1d", 0.5, 0.5, 0.5], ["Cu", "4i", 0, 0.5, 0.2555], ["Al", "1b", 0, 0, 0.5], ["Al", "1c", 0.5, 0.5, 0]], "relaxed_in": "r²SCAN", "starting_structure": "a calculated one from the Open Quantum Materials Database"}, "values": {"anisotropy_constant_MJ_per_m3": 0.077, "anisotropy_energy_meV_per_magnetic_atom": 0.048, "easy_axis": "c", "direction_is_clear_of_the_k_point_error": true, "orbital_moments_μB": {"spins along c": {"Mn": 0.012, "Cu2": 0.003}, "spins along a": {"Mn": 0.008, "Cu2": 0.003}}}, "ground_state": {"method": "r²SCAN", "program": "dft", "energy_above_hull_meV_per_atom": 24, "magnetic_order": "antiferromagnetic"}, "notes_on_the_results": {"notes": ["In the calculated order, spins are parallel out to 4.16 Å, and opposed in all of the Mn–Mn pairs at 5.78 Å and in none at 5.89 Å. The real crystal's pattern can be another.", "Spin–orbit coupling is added to the collinear state by second variation. In r²SCAN the spin moments within atomic spheres are Mn ±3.72, Cu2 ±0.03, Al2 ±0.04 μB.", "The easy axis is c. Spins at right angles to it, along a, cost 0.048 meV per magnetic atom more, so K = 0.077 MJ/m³, to within about 0.006 from the k-points and how they are summed.", "In meV per magnetic atom, the energy along a less that along c is made of +0.122 from spin–orbit coupling in second variation with smearing, −0.002 from removing the smearing and −0.073 from the dipolar fields between the atoms (without a sample's shape). Half the change in each element's spin–orbit energy is Mn +0.103, Cu +0.020, Al −0.001. That splits what two elements cause together equally between them, and would add up to the first part if second order were exact.", "Orbital moments are means over a site's atoms, projected on orthogonalised (Löwdin) atomic orbitals, in second variation, and positive where parallel to the atom's spin.", "The dipolar part is summed over the spin density of the run without spin–orbit coupling. It leaves out each atom's field on itself, taking an atom to be all the points that lie nearest to it.", "In its projected form, r²SCAN sees the spin density only along the direction that is being tested, so a tilt of the spins away from that direction has no exchange field.", "The finest k-mesh has 1,600 points. The directions' energies are summed on it by tetrahedra, which have no smearing but converge more slowly with the k-mesh. The density, the spin and orbital moments and the elements' shares have a Gaussian smearing of 0.1 eV. The PAW data and the cutoff, of 528 eV, are the defaults of the DFT code.", "The remaining notes are on the crystal's structure and ground state.", "Against the structure on which the magnetic orders were first compared, the lowest one's relaxation strains the crystal by up to 1.2%."]}, "run_times": {"this_property": ["r²SCAN single point (16 atoms, 200 k-points, spin-polarised): 31 s on 4 vCPUs (Intel Xeon).", "NumPy and SciPy, dipolar sum over the spin density: 10 s on 4 vCPUs (Intel Xeon).", "r²SCAN single point with force-theorem magnetic anisotropy, continued from the converged state (16 atoms, 200 k-points, 1,600-point k-mesh for the non-self-consistent bands, spin-polarised): 4.8 min on 4 vCPUs (Intel Xeon).", "Together these used 22 vCPU-minutes."]}}